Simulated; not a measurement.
{"material": "RhBi on O-terminated diamond(110)", "family": "contacts to diamond", "design": {"semiconductor": "diamond", "face": "(110)", "contact": "RhBi", "termination": "O"}, "name": "RhBi on O-terminated diamond(110)", "semiconductor": "diamond", "semiconductor_face": "(110)", "contact": "RhBi", "contact_structure": "relaxed from COD 9008914", "contact_space_group": "P6_3/mmc", "spin": "none, so any magnetic order is left out", "terminating_element": "O", "segregated_element": null, "method": "Periodic cells of alternating semiconductor and contact, each with two interfaces and its own orientation of the contact, which takes the strain. The learned potential PET-MAD chose each cell's endings and arrangement. Our DFT code then relaxed all but the semiconductor's middle in r²SCAN (PAW, 480 eV). A barrier joins r²SCAN's Fermi level to the bulk's HSE06 band edges through the electrostatic potential in that middle, with spin–orbit coupling in the valence edge. It and the interface energy are means of the cell's two interfaces. The interface energy is against the bulk semiconductor and the strained contact, whose strain energy is the learned potential's, at the chemical potentials given, which are in the middle of any range that is left free, and against the pure element for any added atoms. That with no reservoir has each cell at the potentials that favour it least, of those that the two crystals allow. A relaxation has settled once its forces are under 0.12 eV/Å and the next step promises under 0.03 eV, or once they are under 0.35 eV/Å and two steps have gained under 0.03 eV.", "check_against_measurements": {"summary": "This method failed its comparison with measurements on such contacts. Against published hole barriers of 38 contacts on bare or terminated diamond, it was 0.62 eV off (root mean square), and 0.31 eV too high on average. The difference between two contacts or terminations was 0.66 eV off, which ties with the 0.67 eV of predicting none. Compounds and interface energies are unchecked. That comparison came before terminated faces were made to keep their order, and a rerun of most of those cases was no better. The calculated gap is 5.30 eV, against a measured 5.47 (as quoted by Baumann and Nemanich, Journal of Applied Physics 83, 2072, 1998). So these values are this method's, and aren't known to be a real contact's.", "properties": {}}, "notes": ["with one cell, the barrier is that of the arrangement found, and another search could give a different one", "every interface is clean and at 0 K; the search lets the outer 3 to 4 Å of each crystal mix, which for a reactive metal can take up most or all of the contact, as that may be only 11 Å thick", "the search is short and can miss the lowest arrangement, and the barriers have no image lowering or band bending", "the k-mesh is shifted to leave out the zone's centre, so states at a band's very edge aren't sampled; a negative barrier means that the Fermi level lies in the band, and its size is rough", "VASP supplied the band edges' small steps from the k-mesh to the true extrema, and the spin–orbit shift", "each face has one terminating atom for each of its outer atoms, and the search favoured arrangements that keep that layer on it under the contact"], "electron_barrier_eV": 4.1, "hole_barrier_eV": 1.2, "hse06_band_gap_eV": 5.3, "interface_energy_J_per_m2": 1.74, "interface_energy_with_no_reservoir_J_per_m2": 1.84, "values_are": "means over the cells", "cells_without_a_result": 0, "barrier_standard_error_eV": 0.52, "barrier_standard_error_is": "from the 0.52 eV by which such a contact's cells usually scatter", "chemical_potentials_against_the_elements_eV": {"C": 0.0, "Rh": -0.19, "Bi": -0.19}, "cells": [{"contact_face": "(0001)", "contact_strains_percent": [6.7, -5.2], "area_angstrom2": 44.8, "formula": "C140Bi18O20Rh15", "electron_barrier_eV": 4.1, "hole_barrier_eV": 1.2, "interface_energy_J_per_m2": 1.74, "rough_electron_barriers_at_the_semiconductors_upper_and_lower_faces_from_the_field_in_its_middle_eV": [4.33, 3.87], "k_mesh": [6, 4, 1], "largest_force_eV_per_angstrom": 0.105, "relaxation_settled": true, "thickest_mixed_layer_angstrom": 0.0, "contact_atoms": 33, "contact_atoms_over_3.6_angstrom_from_the_semiconductors": 27, "structure_from_the_learned_potential": {"lattice_angstrom": [[2.518, 3.561, 0.0], [-7.553, 7.121, 0.0], [-2.266, 4.651, 37.077]], "species": ["Bi", "Bi", "Bi", "Rh", "Rh", "Rh", "Bi", "Bi", "Bi", "O", "O", "O", "O", "O", "O", "O", "O", "O", "O", "C", "C", "C", "C", "C", "C", "C", "C", "C", "C", "C", "C", "C", "C", "C", "C", "C", "C", "C", "C", "C", "C", "C", "C", "C", "C", "C", "C", "C", "C", "C", "C", "C", "C", "C", "C", "C", "C", "C", "C", "C", "C", "C", "C", "C", "C", "C", "C", "C", "C", "C", "C", "C", "C", "C", "C", "C", "C", "C", "C", "C", "C", "C", "C", "C", "C", "C", "C", "C", "C", "C", "C", "C", "C", "C", "C", "C", "C", "C", "C", "C", "C", "C", "C", "C", "C", "C", "C", "C", "C", "C", "C", "C", "C", "C", "C", "C", "C", "C", "C", "C", "C", "C", "C", "C", "C", "C", "C", "C", "C", "C", "C", "C", "C", "C", "C", "C", "C", "C", "C", "C", "C", "C", "C", "C", "C", "C", "C", "C", "C", "C", "C", "C", "C", "C", "C", "C", "C", "C", "C", "O", "O", "O", "O", "O", "O", "O", "O", "O", "O", "Bi", "Bi", "Bi", "Rh", "Rh", "Rh", "Bi", "Bi", "Bi", "Rh", "Rh", "Rh", "Bi", "Bi", "Bi", "Rh", "Rh", "Rh", "Bi", "Bi", "Bi", "Rh", "Rh", "Rh"], "cartesian_positions_angstrom": [[-0.262, 4.955, -14.32], [-4.308, 5.137, -14.274], [-6.041, 8.485, -14.248], [-0.629, 2.433, -12.927], [-2.172, 6.354, -12.84], [-6.55, 6.128, -12.901], [-2.432, 3.94, -11.565], [1.371, 3.679, -11.571], [-3.399, 7.918, -10.958], [-0.093, 3.629, -9.772], [-3.832, 4.415, -9.747], [-4.838, 6.968, -9.734], [-3.45, 8.878, -9.114], [-1.646, 5.311, -9.284], [-2.189, 2.673, -9.279], [-2.746, 6.216, -9.122], [-1.074, 1.785, -9.159], [-5.775, 9.42, -9.048], [-6.946, 7.571, -8.992], [-0.107, 3.814, -8.434], [-3.75, 4.224, -8.364], [-6.008, 8.269, -8.286], [2.193, 3.368, -8.247], [-4.871, 7.278, -8.344], [-3.634, 8.04, -8.096], [-1.377, 4.521, -8.113], [1.146, 4.477, -8.104], [-2.453, 3.486, -8.118], [-2.479, 7.053, -8.051], [-4.994, 6.264, -7.018], [-3.769, 5.329, -6.984], [-3.733, 8.949, -6.905], [-0.024, 2.651, -6.954], [-5.039, 9.808, -6.904], [1.252, 1.782, -6.915], [-1.268, 1.765, -6.872], [-2.514, 2.649, -6.872], [-2.515, 6.203, -6.847], [-1.269, 5.34, -6.858], [-5.016, 7.138, -5.702], [-3.788, 4.44, -5.69], [-0.003, 3.547, -5.676], [-3.769, 8.04, -5.656], [-6.291, 8.007, -5.675], [0.007, 0.002, -5.661], [-2.53, 7.123, -5.633], [-1.261, 4.432, -5.638], [1.26, 4.437, -5.645], [-2.526, 3.55, -5.641], [-5.024, 6.23, -4.421], [-3.774, 5.337, -4.42], [-0.002, 2.656, -4.409], [-3.771, 8.907, -4.403], [-5.025, 9.793, -4.405], [1.27, 1.783, -4.41], [-2.52, 6.231, -4.392], [-1.258, 1.765, -4.399], [-1.256, 5.34, -4.391], [-2.513, 2.663, -4.388], [-5.036, 7.121, -3.147], [-3.777, 8.011, -3.147], [-2.518, 3.561, -3.147], [-1.259, 4.451, -3.147], [-2.518, 7.121, -3.147], [-3.777, 4.451, -3.147], [-5.036, 10.682, -3.147], [-6.294, 8.011, -3.147], [0.0, 3.561, -3.147], [1.259, 4.451, -3.147], [-3.777, 8.902, -1.888], [-5.036, 6.231, -1.888], [-1.259, 5.341, -1.888], [-2.518, 2.67, -1.888], [-3.777, 5.341, -1.888], [-2.518, 6.231, -1.888], [1.259, 1.78, -1.888], [-5.036, 9.792, -1.888], [-1.259, 1.78, -1.888], [0.0, 2.67, -1.888], [-5.036, 7.121, -0.629], [-3.777, 8.011, -0.629], [-2.518, 3.561, -0.629], [-1.259, 4.451, -0.629], [-2.518, 7.121, -0.629], [-3.777, 4.451, -0.629], [-7.553, 7.121, -0.629], [-6.294, 8.011, -0.629], [0.0, 3.561, -0.629], [1.259, 4.451, -0.629], [-3.777, 8.902, 0.629], [-5.036, 6.231, 0.629], [-1.259, 5.341, 0.629], [-2.518, 2.67, 0.629], [-3.777, 5.341, 0.629], [-2.518, 6.231, 0.629], [1.259, 1.78, 0.629], [-5.036, 9.792, 0.629], [-1.259, 1.78, 0.629], [0.0, 2.67, 0.629], [-5.036, 7.121, 1.888], [-3.777, 8.011, 1.888], [-2.518, 3.561, 1.888], [-1.259, 4.451, 1.888], [-2.518, 7.121, 1.888], [-3.777, 4.451, 1.888], [-5.036, 10.682, 1.888], [-6.294, 8.011, 1.888], [0.0, 3.561, 1.888], [1.259, 4.451, 1.888], [-3.777, 8.902, 3.147], [-5.036, 6.231, 3.147], [-1.259, 5.341, 3.147], [-2.518, 2.67, 3.147], [-3.777, 5.341, 3.147], [-2.518, 6.231, 3.147], [-6.294, 8.902, 3.147], [-5.036, 9.792, 3.147], [-1.259, 1.78, 3.147], [0.0, 2.67, 3.147], [-6.29, 8.009, 4.392], [0.001, 0.001, 4.393], [-5.025, 7.118, 4.401], [1.251, 4.453, 4.396], [-1.262, 4.455, 4.406], [-0.005, 3.559, 4.409], [-3.77, 8.014, 4.416], [-2.517, 7.12, 4.413], [-2.52, 3.558, 4.424], [-3.772, 4.448, 4.426], [1.259, 1.778, 5.638], [-5.031, 9.79, 5.636], [-1.268, 1.773, 5.648], [-5.02, 6.236, 5.658], [-1.259, 5.327, 5.664], [-0.005, 2.658, 5.679], [-2.514, 6.244, 5.673], [-3.768, 8.914, 5.686], [-3.764, 5.347, 5.702], [-2.526, 2.663, 5.693], [-6.29, 7.998, 6.867], [1.241, 4.425, 6.867], [2.502, 3.571, 6.862], [-5.02, 7.149, 6.878], [-1.254, 4.41, 6.899], [0.001, 3.531, 6.953], [-2.526, 7.157, 6.93], [-3.774, 8.04, 6.966], [-3.779, 4.444, 7.006], [-2.518, 3.559, 6.994], [-1.261, 5.317, 8.072], [-6.23, 8.838, 8.101], [-5.112, 9.848, 8.094], [-5.034, 6.306, 8.116], [-1.269, 1.691, 8.105], [-2.501, 6.248, 8.118], [-3.779, 5.422, 8.287], [-2.518, 2.582, 8.262], [-3.79, 9.112, 8.343], [0.007, 2.454, 8.35], [-1.314, 4.516, 9.12], [1.086, 4.391, 9.173], [-4.89, 7.178, 9.183], [-5.993, 8.071, 9.279], [2.18, 3.486, 9.28], [-2.411, 6.969, 9.234], [-3.689, 5.109, 9.674], [-2.555, 2.911, 9.617], [-0.092, 2.621, 9.706], [-3.85, 8.925, 9.705], [-1.6, 5.703, 10.783], [-5.1, 5.8, 11.332], [0.85, 2.607, 11.593], [-2.77, 7.046, 12.822], [-6.946, 7.302, 12.794], [-1.041, 4.088, 12.911], [1.115, 5.108, 14.12], [-4.782, 8.413, 14.175], [-3.301, 4.766, 14.294], [-6.999, 7.282, 15.614], [-2.874, 7.166, 15.694], [-1.136, 3.79, 15.703], [0.942, 2.556, 17.021], [-5.006, 6.062, 17.095], [-0.733, 6.111, 17.104], [-7.018, 7.321, 18.486], [-2.815, 7.255, 18.517], [-1.124, 3.701, 18.515], [-4.851, 8.501, 19.94], [-3.205, 4.861, 19.949], [0.988, 4.885, 19.923], [-7.001, 7.383, 21.354], [-2.822, 7.231, 21.345], [-1.139, 3.67, 21.344]]}, "structure_relaxed_in_r2scan": {"lattice_angstrom": [[2.518, 3.561, 0.0], [-7.553, 7.121, 0.0], [-2.183, 4.554, 36.952]], "species": ["Bi", "Bi", "Bi", "Rh", "Rh", "Rh", "Bi", "Bi", "Bi", "O", "O", "O", "O", "O", "O", "O", "O", "O", "O", "C", "C", "C", "C", "C", "C", "C", "C", "C", "C", "C", "C", "C", "C", "C", "C", "C", "C", "C", "C", "C", "C", "C", "C", "C", "C", "C", "C", "C", "C", "C", "C", "C", "C", "C", "C", "C", "C", "C", "C", "C", "C", "C", "C", "C", "C", "C", "C", "C", "C", "C", "C", "C", "C", "C", "C", "C", "C", "C", "C", "C", "C", "C", "C", "C", "C", "C", "C", "C", "C", "C", "C", "C", "C", "C", "C", "C", "C", "C", "C", "C", "C", "C", "C", "C", "C", "C", "C", "C", "C", "C", "C", "C", "C", "C", "C", "C", "C", "C", "C", "C", "C", "C", "C", "C", "C", "C", "C", "C", "C", "C", "C", "C", "C", "C", "C", "C", "C", "C", "C", "C", "C", "C", "C", "C", "C", "C", "C", "C", "C", "C", "C", "C", "C", "C", "C", "C", "C", "C", "C", "O", "O", "O", "O", "O", "O", "O", "O", "O", "O", "Bi", "Bi", "Bi", "Rh", "Rh", "Rh", "Bi", "Bi", "Bi", "Rh", "Rh", "Rh", "Bi", "Bi", "Bi", "Rh", "Rh", "Rh", "Bi", "Bi", "Bi", "Rh", "Rh", "Rh"], "cartesian_positions_angstrom": [[-0.34, 5.044, -14.293], [-4.435, 5.226, -14.301], [-6.18, 8.538, -14.219], [-0.712, 2.594, -12.85], [-2.27, 6.457, -12.813], [-6.663, 6.159, -12.892], [-2.564, 4.046, -11.583], [1.346, 3.782, -11.543], [-3.488, 8.014, -10.968], [-0.08, 3.613, -9.768], [-3.866, 4.42, -9.75], [-4.853, 6.984, -9.739], [-3.463, 8.885, -9.11], [-1.652, 5.297, -9.299], [-2.209, 2.691, -9.285], [-2.755, 6.198, -9.126], [-1.089, 1.799, -9.168], [-5.788, 9.424, -9.06], [-6.96, 7.581, -9.025], [-0.106, 3.794, -8.403], [-3.762, 4.23, -8.355], [-6.028, 8.273, -8.295], [2.196, 3.374, -8.256], [-4.894, 7.286, -8.339], [-3.648, 8.034, -8.108], [-1.383, 4.513, -8.125], [1.143, 4.483, -8.111], [-2.466, 3.486, -8.12], [-2.491, 7.045, -8.065], [-5.004, 6.26, -7.025], [-3.775, 5.328, -6.994], [-3.742, 8.937, -6.91], [-0.034, 2.668, -6.98], [-5.042, 9.803, -6.916], [1.24, 1.787, -6.928], [-1.275, 1.77, -6.876], [-2.525, 2.647, -6.873], [-2.524, 6.205, -6.852], [-1.281, 5.343, -6.867], [-5.019, 7.14, -5.712], [-3.788, 4.444, -5.688], [-0.009, 3.554, -5.684], [-3.766, 8.037, -5.655], [-6.296, 8.01, -5.687], [0.001, 0.003, -5.669], [-2.527, 7.121, -5.638], [-1.266, 4.437, -5.647], [1.256, 4.441, -5.649], [-2.527, 3.555, -5.648], [-5.034, 6.239, -4.426], [-3.782, 5.346, -4.418], [-0.002, 2.663, -4.415], [-3.775, 8.908, -4.402], [-5.034, 9.793, -4.408], [1.26, 1.778, -4.414], [-2.522, 6.232, -4.395], [-1.262, 1.773, -4.399], [-1.262, 5.336, -4.396], [-2.523, 2.667, -4.395], [-5.036, 7.121, -3.147], [-3.777, 8.011, -3.147], [-2.518, 3.561, -3.147], [-1.259, 4.451, -3.147], [-2.518, 7.121, -3.147], [-3.777, 4.451, -3.147], [-5.036, 10.682, -3.147], [-6.294, 8.011, -3.147], [0.0, 3.561, -3.147], [1.259, 4.451, -3.147], [-3.777, 8.902, -1.888], [-5.036, 6.231, -1.888], [-1.259, 5.341, -1.888], [-2.518, 2.67, -1.888], [-3.777, 5.341, -1.888], [-2.518, 6.231, -1.888], [1.259, 1.78, -1.888], [-5.036, 9.792, -1.888], [-1.259, 1.78, -1.888], [0.0, 2.67, -1.888], [-5.036, 7.121, -0.629], [-3.777, 8.011, -0.629], [-2.518, 3.561, -0.629], [-1.259, 4.451, -0.629], [-2.518, 7.121, -0.629], [-3.777, 4.451, -0.629], [-7.553, 7.121, -0.629], [-6.294, 8.011, -0.629], [0.0, 3.561, -0.629], [1.259, 4.451, -0.629], [-3.777, 8.902, 0.629], [-5.036, 6.231, 0.629], [-1.259, 5.341, 0.629], [-2.518, 2.67, 0.629], [-3.777, 5.341, 0.629], [-2.518, 6.231, 0.629], [1.259, 1.78, 0.629], [-5.036, 9.792, 0.629], [-1.259, 1.78, 0.629], [0.0, 2.67, 0.629], [-5.036, 7.121, 1.888], [-3.777, 8.011, 1.888], [-2.518, 3.561, 1.888], [-1.259, 4.451, 1.888], [-2.518, 7.121, 1.888], [-3.777, 4.451, 1.888], [-5.036, 10.682, 1.888], [-6.294, 8.011, 1.888], [0.0, 3.561, 1.888], [1.259, 4.451, 1.888], [-3.777, 8.902, 3.147], [-5.036, 6.231, 3.147], [-1.259, 5.341, 3.147], [-2.518, 2.67, 3.147], [-3.777, 5.341, 3.147], [-2.518, 6.231, 3.147], [-6.294, 8.902, 3.147], [-5.036, 9.792, 3.147], [-1.259, 1.78, 3.147], [0.0, 2.67, 3.147], [-6.291, 8.009, 4.393], [0.001, 0.001, 4.393], [-5.027, 7.12, 4.4], [1.252, 4.45, 4.396], [-1.261, 4.451, 4.402], [-0.005, 3.558, 4.41], [-3.77, 8.013, 4.415], [-2.515, 7.122, 4.41], [-2.521, 3.563, 4.419], [-3.773, 4.451, 4.424], [1.259, 1.777, 5.639], [-5.034, 9.79, 5.64], [-1.274, 1.772, 5.649], [-5.018, 6.238, 5.658], [-1.261, 5.332, 5.655], [-0.008, 2.649, 5.678], [-2.515, 6.243, 5.671], [-3.768, 8.92, 5.685], [-3.765, 5.349, 5.7], [-2.528, 2.666, 5.686], [-6.285, 7.997, 6.866], [1.24, 4.419, 6.863], [2.508, 3.573, 6.863], [-5.014, 7.148, 6.877], [-1.254, 4.422, 6.893], [-0.006, 3.525, 6.957], [-2.519, 7.159, 6.928], [-3.768, 8.047, 6.973], [-3.776, 4.452, 7.009], [-2.516, 3.562, 6.99], [-1.265, 5.323, 8.069], [-6.225, 8.842, 8.099], [-5.112, 9.855, 8.101], [-5.031, 6.32, 8.121], [-1.265, 1.676, 8.104], [-2.505, 6.261, 8.12], [-3.777, 5.429, 8.277], [-2.507, 2.588, 8.24], [-3.788, 9.125, 8.346], [0.006, 2.458, 8.328], [-1.3, 4.534, 9.13], [1.084, 4.39, 9.176], [-4.88, 7.198, 9.179], [-5.996, 8.084, 9.282], [2.176, 3.483, 9.293], [-2.446, 6.978, 9.242], [-3.68, 5.102, 9.662], [-2.545, 2.939, 9.586], [-0.121, 2.649, 9.689], [-3.825, 8.935, 9.717], [-1.59, 5.72, 10.785], [-5.072, 5.82, 11.332], [0.876, 2.589, 11.536], [-2.845, 7.071, 12.778], [-6.944, 7.276, 12.761], [-1.074, 3.975, 12.862], [1.056, 5.055, 14.085], [-4.828, 8.417, 14.177], [-3.292, 4.762, 14.256], [-7.054, 7.276, 15.567], [-2.897, 7.168, 15.643], [-1.138, 3.764, 15.66], [0.906, 2.538, 16.998], [-5.023, 6.044, 17.035], [-0.757, 6.101, 17.05], [-7.032, 7.303, 18.421], [-2.849, 7.225, 18.467], [-1.156, 3.693, 18.457], [-4.874, 8.488, 19.844], [-3.248, 4.847, 19.856], [0.963, 4.864, 19.835], [-6.996, 7.372, 21.275], [-2.861, 7.191, 21.292], [-1.219, 3.652, 21.254]]}}], "notes_on_the_results": {"notes": ["the search could add or remove atoms at the chemical potentials given, as if from a reservoir, and the interface energy includes what that gained; had the two crystals been their only source, with pure elements left over, the same cells would give 1.84 J/m², or less if those elements reacted in turn"]}, "run_times": ["structure search with the learned potential PET-MAD (193 atoms): 1,385 s on 16 vCPUs (AMD EPYC).", "r²SCAN relaxation in our DFT code (193 atoms): 1,191 s on 16 vCPUs (Intel Xeon).", "r²SCAN single point in our DFT code (193 atoms): 1,422 s on 16 vCPUs (Intel Xeon)."]}